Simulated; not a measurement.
{"formula": "CrTa2SeS5", "space_group": "Cm", "property": "Bader charges", "method": {"name": "r²SCAN+rVV10, with Bader's analysis of the density", "program": "our DFT code", "known_error": "In our tests on over 100 crystals, our DFT code's and VASP's mean charges of an element differed by 0.01 e in the median, and by about 0.3 e at most, in perchlorates, where our DFT code's match a calculation with all the electrons."}, "notes": ["A Bader charge is not an oxidation state: in a salt it's usually smaller, and in an alloy it also counts how the atoms share the space.", "Our own script averages the atoms' charges, and gives any maximum of the density on a bond between two like atoms of a non-metal or metalloid to those atoms.", "Electrons between the atoms, as in an electride, count as an atom's unless the density has a maximum there.", "The values leave out spin–orbit coupling.", "The remaining notes are on the crystal's structure and ground state.", "Without a U, r²SCAN+rVV10 can turn an insulating sulfide or selenide with moments into a metal, as r²SCAN did GaV₄S₈ in our tests, though most such metals had no gap in HSE06 either.", "r²SCAN+rVV10 can give a metal moments that are too large, or that the real one lacks, and can choose the wrong order."], "caution": "The crystal's structure or ground state is in some doubt; see the notes after the results.", "values": {"mean_charges_e": {"Cr": 1.21, "Ta": 1.91, "Se": -0.66, "S": -0.87}, "mean_basin_volumes_Å3": {"Cr": 9.9, "Ta": 12.4, "Se": 25.2, "S": 23.2}}, "structure": {"cell": {"a": 5.733, "b": 9.892, "c": 6.466, "beta": 106.59}, "sites": [["Cr", "2a", 0, 0, 0], ["Ta", "4b", 0.0068, 0.3314, -0.0002], ["Se", "2a", 0.2432, 0, 0.7288], ["S", "2a", 0.4066, 0, 0.2376], ["S", "4b", 0.2625, 0.3369, 0.7543], ["S", "4b", 0.4198, 0.3364, 0.2457]], "relaxed_in": "r²SCAN+rVV10", "starting_structure": "a calculated one, made by putting other elements into a structure from the Materials Project or the Crystallography Open Database and relaxing it with the learned potential PET-OMat"}, "ground_state": {"method": "r²SCAN+rVV10", "program": "our DFT code", "energy_above_hull_meV_per_atom": 72, "magnetic_order": "ferromagnetic", "kind_of_order_is_decided_in_this_method": false}, "notes_on_the_results": {"notes": ["The remaining notes are on the crystal's structure and ground state.", "The magnetic order is undecided, since the lowest states are too close to rank with confidence."]}, "run_times": {"this_property": ["Our DFT code, r²SCAN+rVV10 single point with Bader charges (9 atoms, 768 k-points, spin-polarised): 83 s on 16 vCPUs (AMD EPYC)."]}}